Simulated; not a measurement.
{"formula": "RhPd2Sn4", "space_group": "C2/m", "property": "plasma frequency and Fermi velocity", "method": {"name": "r²SCAN", "program": "The DFT code and BoltzTraP2 26.3.1", "known_error": "In our tests on 28 metals, its plasma frequencies missed the measured ones by 13% in the median and were mostly too high, most of all in the magnets Fe and FeSn, at 1.7 and 2.6 times the measured."}, "notes": ["BoltzTraP2 interpolated the bands from 1074 irreducible k-points. The sums over the Fermi surface are at 300 K, without spin–orbit coupling. The plasma frequency is Drude's, unscreened. All electrons are taken to have one mean free path λ, which isn't calculated. Correlations that make electrons heavier are left out."], "values": {"plasma_frequency_eV": 4.19, "rms_fermi_velocity_1e5_m_per_s": 6.41, "resistivity_times_mean_free_path_1e-16_ohm_m2": 18.8, "lowest_plasma_frequency_eV": 3.41, "highest_plasma_frequency_eV": 4.83, "resistivity_times_mean_free_path_along_best_axis_1e-16_ohm_m2": 14.6, "resistivity_times_mean_free_path_along_worst_axis_1e-16_ohm_m2": 26.9}, "structure": {"cell": {"a": 13.35, "b": 3.624, "c": 6.675, "beta": 116.48}, "sites": [["Rh", "2a", 0, 0, 0], ["Pd", "4i", 0.2524, 0, 0.299], ["Sn", "4i", 0.0941, 0, 0.4465], ["Sn", "4i", 0.3641, 0, 0.0409]], "relaxed_in": "r²SCAN", "starting_structure": "a calculated one from the Alexandria database"}, "ground_state": {"method": "r²SCAN", "program": "dft", "energy_above_hull_meV_per_atom": 67, "magnetic_order": "none"}, "notes_on_the_results": {"notes": ["The plasma frequency is 4.83 eV along b, 4.19 at 21° from c and 3.41 at 17° from [101], with a root mean square of 4.19. On their own k-mesh, these sums have 0.34 states per eV and atom at the Fermi level.", "The resistivity times λ is 14.6 × 10⁻¹⁶ Ω m² along b, 18.6 at 20° from c and 26.9 at 17° from [101], with a harmonic mean of 18.8."]}, "run_times": {"this_property": ["r²SCAN single point with band energies, 5 runs (7 atoms, 324 k-points): from 8 s (bands at 414 k-points) to 20 s (bands at 1,074 k-points) on 16 vCPUs, summing to 72 s.", "BoltzTraP2, band interpolation and Boltzmann transport, 3 runs (7 atoms, 6 bands): from 6 s (146 irreducible k-points) to 14 s (1,074 irreducible k-points) on 4 vCPUs (AMD EPYC), summing to 29 s.", "Together these used 21 vCPU-minutes."]}}